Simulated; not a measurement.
{"material": "amorphous As₁₆Sn₁₃Se₇₁", "nominal_atomic_percent": {"As": 16.0, "Se": 71.0, "Sn": 13.0}, "how_its_cells_were_made": "A learned potential (a NEP) cooled 6 melts of about 100 atoms (starting temperature 1200 K) at 0.7 K/ps, under 0.3 GPa, and another, PET-MAD, annealed them. VASP, in r²SCAN+rVV10 without spin, then relaxed each glass's atoms and volume at 0 K. The melts were cooled under a load, which was chosen to bring six trial glasses near their measured densities. So fast a quench leaves more disorder than a real glass has, and the composition may really crystallise or unmix.", "cell": "Number 5 of 6. One cell's values scatter about the glass's.", "atoms_in_the_cell": {"As": 16, "Se": 71, "Sn": 13}, "structure": {"method": "A learned potential's quench, last relaxed in r²SCAN+rVV10 by our DFT code.", "cubic_cell_side_angstrom": 14.518, "positions_angstrom": {"As": [[0.43, 2.66, 13.42], [6.07, 12.59, 11.67], [13.27, 8.41, 4.58], [3.59, 12.45, 2.93], [10.37, 14.14, 1.17], [3.97, 11.09, 8.88], [9.56, 3.72, 14.41], [8.45, 7.37, 1.27], [7.35, 14.43, 2.74], [9.98, 0.82, 8.9], [12.9, 10.25, 0.53], [7.13, 1.69, 13.47], [4.79, 3.82, 1.0], [6.64, 14.28, 8.71], [8.23, 5.23, 12.84], [11.61, 12.51, 10.77]], "Se": [[7.77, 1.88, 9.18], [0.09, 0.54, 3.68], [4.67, 10.89, 4.43], [1.31, 7.88, 2.35], [4.41, 3.05, 9.72], [6.96, 8.75, 2.64], [9.72, 9.55, 4.82], [7.69, 2.81, 1.06], [10.15, 10.59, 7.72], [2.86, 4.69, 14.32], [1.03, 4.1, 3.78], [0.36, 7.43, 9.9], [0.66, 10.73, 6.59], [7.17, 5.35, 7.77], [11.25, 8.73, 3.26], [6.76, 6.27, 14.48], [2.01, 14.49, 6.6], [12.2, 5.82, 2.03], [7.11, 2.75, 4.87], [6.36, 6.69, 6.04], [3.1, 0.61, 0.67], [11.89, 4.21, 5.99], [12.1, 6.7, 12.2], [12.98, 1.67, 12.5], [4.01, 8.97, 7.69], [11.2, 13.26, 6.19], [13.6, 10.8, 4.87], [9.0, 5.68, 2.91], [8.82, 8.6, 10.63], [11.41, 12.25, 2.28], [13.41, 5.81, 6.83], [4.91, 12.26, 0.91], [14.48, 8.71, 14.01], [12.89, 13.66, 9.05], [2.27, 2.13, 11.95], [1.56, 11.25, 2.39], [1.82, 6.39, 11.41], [9.55, 11.93, 9.52], [2.97, 10.32, 10.94], [12.38, 7.92, 6.74], [9.87, 0.67, 6.47], [4.88, 14.21, 10.32], [7.37, 12.73, 4.46], [5.77, 6.9, 10.42], [7.18, 9.92, 13.08], [1.06, 12.16, 12.89], [2.81, 5.83, 7.35], [11.18, 2.82, 9.31], [8.15, 13.56, 11.67], [13.7, 12.46, 14.24], [12.61, 1.5, 3.0], [12.9, 6.17, 10.04], [12.79, 10.44, 10.43], [13.55, 4.86, 0.32], [1.52, 0.46, 10.5], [8.15, 13.28, 0.76], [9.45, 1.82, 12.89], [3.44, 3.81, 6.33], [0.8, 0.93, 0.63], [9.65, 8.27, 8.51], [4.62, 5.46, 2.75], [9.6, 0.73, 3.19], [5.16, 0.58, 6.98], [14.28, 14.45, 6.0], [3.93, 1.99, 2.38], [2.19, 7.32, 4.53], [10.7, 10.05, 14.03], [6.48, 3.73, 12.24], [3.8, 8.52, 14.16], [0.22, 3.35, 8.58], [6.24, 10.8, 9.71]], "Sn": [[11.12, 9.02, 11.75], [1.91, 10.35, 14.5], [2.36, 1.98, 8.26], [5.12, 9.06, 11.67], [9.84, 12.11, 4.33], [5.8, 9.86, 0.7], [13.45, 1.56, 9.95], [5.95, 3.09, 7.21], [12.99, 3.99, 3.69], [6.8, 5.11, 4.06], [1.17, 5.4, 1.6], [3.65, 5.54, 9.79], [2.73, 9.63, 5.53]]}}, "density": {"method": "The volume that VASP's r²SCAN+rVV10 gave after the learned potential's quench.", "known_error": "It was about 4% under the measured density in 32 chalcogenide glasses and films.", "g_per_cm3": 4.53}, "thermal_conductivity": {"method": "Calculated by the harmonic theory of Allen and Feldman, in r²SCAN+rVV10 without spin, by our plane-wave PAW DFT code. That relaxed the cell's atoms again at its volume, to 0.003 eV/Å, and found its force constants by perturbation theory, at 300 eV and Γ. They were interpolated to 4×4×4 wavevectors, with the long-ranged forces of the Born charges. A mode's diffusivity sums its couplings to the others by the heat flux, and we gave that sum's delta function a Gaussian's standard deviation of 0.37 meV, which is four spacings of the lower half of the modes. The modes have Bose–Einstein statistics, and the structure is frozen at every temperature. Anharmonicity, the long free paths of sound waves, any electrons' heat and a film's interfaces are left out.", "known_error": "It usually reads low, and it failed its check on changes. For about 35 chalcogenide glasses and films at room temperature, it gave a median of about 0.75 of the measured value, and 0.6 to 1.15 for eight in ten. Most bulk selenides read about 0.7, as did Ge₂Sb₂Te₅, the best-measured film, while one laboratory's films and two Te-rich glasses mostly read high. It followed the changes among bulk Ge–Ga–Se glasses, but among like tellurides it did worse than assuming none. Other temperatures are unchecked, and many such glasses soften or crystallise below 600 K.", "at_300_k_w_per_m_k": 0.133, "along_x_y_and_z_at_300_k_w_per_m_k": [0.135, 0.121, 0.142], "by_temperature_w_per_m_k": {"100 K": 0.121, "150 K": 0.128, "200 K": 0.131, "250 K": 0.132, "300 K": 0.133, "400 K": 0.134, "500 K": 0.134, "600 K": 0.134}}, "dielectric_response": {"method": "Perturbation theory in r²SCAN+rVV10 by our DFT code, on one shifted k-point, with the ions' part from the harmonic modes at Γ. One soft mode can dominate that part in a cell.", "known_error": "These weren't checked against measurements, and defect levels in a quenched cell's gap can inflate them. In 99 chalcogenide cells the electronic constant was a median 6% above that of a method in VASP, and the static one 9%. In this cell, the program warned that the k-points may be too few for this response.", "electronic_dielectric_constant": 8.25, "static_dielectric_constant": 12.5, "mean_born_charges_e": {"As": 1.66, "Se": -0.94, "Sn": 3.09}}, "run_times": ["r²SCAN+rVV10 relaxation, perturbation theory with a field and Allen–Feldman sums in our DFT code (100 atoms): 1,011 s on 16 vCPUs (AMD EPYC)."]}